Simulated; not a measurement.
{"formula": "Pt2HfO6", "space_group": "P-31m", "property": "elastic stiffness", "method": {"name": "r²SCAN, from the stresses under strains of about 1% with the atoms relaxed, at 0 K", "program": "dft", "known_error": "In our tests of r²SCAN on semiconductors and insulators without moments, the bulk modulus was typically 6% from the measured one (167 crystals), and the shear modulus 4%, mostly too high (57)."}, "notes": ["The constants are the independent ones, in Voigt's notation, with x along a and y in the plane of a and b.", "The first three moduli are a polycrystal's, as Hill's means of Reuss's and Voigt's bounds, and they give the sound speeds and the Debye temperature. The hydrostatic bulk modulus is a single crystal's, in the limit of zero pressure. The minimum conductivity is Cahill's estimate of what vibrations alone would carry in the same solid fully disordered, at high temperature, and isn't the crystal's.", "An elastically stable crystal can still have unstable vibrations.", "The values leave out spin–orbit coupling.", "The remaining notes are on the crystal's structure and ground state.", "In our tests on compounds of Rh, Ir, Pd, Pt or Au with oxygen or a halogen, the gap in r²SCAN was typically 30 to 50% narrower than HSE06's, which may itself be too wide.", "With spin–orbit coupling a gap in r²SCAN is usually too narrow, so it needn't be nearer the real one than the gap without."], "structure": {"cell": {"a": 5.187, "c": 4.394}, "sites": [["Pt", "2c", "1/3", "2/3", 0], ["Hf", "1b", 0, 0, 0.5], ["O", "6k", 0.3394, 0, 0.2384]], "relaxed_in": "r²SCAN", "starting_structure": "a calculated one from the Alexandria database"}, "values": {"bulk_modulus_GPa": 230, "shear_modulus_GPa": 99.5, "young_modulus_GPa": 261, "poisson_ratio": 0.31, "elastically_stable": true, "elastic_constants_GPa": {"C11": 404, "C12": 199, "C13": 188, "C33": 228, "C44": 144, "C15": 11.2}, "density_g_per_cm3": 10.8, "hydrostatic_bulk_modulus_GPa": 218, "bulk_modulus_bounds_GPa": [218, 243], "shear_modulus_bounds_GPa": [90.1, 109], "universal_anisotropy_index": 1.2, "bulk_over_shear_modulus": 2.31, "young_moduli_along_x_y_z_GPa": [240, 240, 111], "linear_compressibilities_along_x_y_z_per_TPa": [0.6, 0.6, 3.4], "longitudinal_sound_speed_km_per_s": 5.8, "transverse_sound_speed_km_per_s": 3.04, "mean_sound_speed_km_per_s": 3.4, "debye_temperature_K": 450, "minimum_lattice_thermal_conductivity_W_per_m_K": 1.3}, "ground_state": {"method": "r²SCAN", "program": "dft", "energy_above_hull_meV_per_atom": 69, "magnetic_order": "none"}, "run_times": {"this_property": ["r²SCAN relaxation in a fixed cell for the elastic constants, 4 runs (9 atoms, 252 k-points, 5 steps): 6 to 10 s each on 16 vCPUs (AMD EPYC), summing to 35 s."]}}